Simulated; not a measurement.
{"title": "Diffusion of Mg through C49 TiSi₂, by Si vacancies", "series": ["Guests in C49 TiSi₂, on the Si site", "Mg in silicides, on a non-metal's site"], "method": "Plane-wave PAW DFT in our DFT code, in a neutral periodic cell of the ideal crystal, of fixed size, at 0 K, with no zero-point energy or spin–orbit coupling. The learned potential PET-OMat-S 1.0 proposed starting structures, and gives none of the values. r²SCAN relaxed them with quicker settings: a 2×2×2 k-mesh, a smearing of 0.2 eV, coarser grids, larger cores for a host's late metals, and plane waves that fade out around 390 eV. r²SCAN's energies are single points at those structures, on a 5×5×5 mesh (interpolated from a coarser one) with that cutoff at 390 eV and a search for lower electronic and magnetic states, and are extrapolated from a smearing of 0.1 eV to none. PBEsol, RPBE and optB86b-vdW gave single points on the coarse mesh, with spin only where r²SCAN has moments and with those structures stretched to each one's own lattice, and take r²SCAN's correction for the mesh.", "search": "The potential found 28 forms and tried 61 paths between them. r²SCAN then made 18 relaxations, screened the saddles that could matter by single points, and made 6 climbing-image elastic bands, from bent starts. No saddle's vibrations were calculated. The search allows one vacancy, within 4.8 Å of the guest, and at most one host atom on a wrong site, so it leaves out clusters of vacancies. This is diffusion through the perfect lattice, while in a real film grain boundaries are often much faster.", "definitions": "The migration barrier is the highest saddle of the lowest path found on which the guest can travel without end, over the defect's lowest form. The pair has to travel as a whole, so the vacancy must also get round the guest, or leave it and come back. A binding energy is positive where the two attract. The activation energies are the highest saddle over the lone guest on its site, with and without the cost of making the vacancy, and hold at low temperature while few guests are paired. But where a vacancy costs less than the binding energy, most guests on these sites are paired in equilibrium, so the one with equilibrium vacancies counts from the pair, and equals the migration barrier. Clusters aren't allowed for. A guest that prefers another sort of site has to pay that difference too. A removed host atom goes to a reservoir at either of two limits. Each is where the host meets that pure element (hexagonal close-packed Ti; diamond-cubic Si) or, if that comes first, where the other element's vacancies cost nothing. Each method has its own limits, which are named as in r²SCAN. These are outer bounds, which ignore antisites, the host's other compounds and any that the guest would form. A relaxation volume is by how much the defect would swell the crystal at a fixed shape (which the bulk modulus also assumes), and directions are on the conventional cell's three axes.", "known_errors": "Against measurements, the main method's activation energies with equilibrium vacancies, taken at a pure element's chemical potential or midway between the two and not at these records' narrower limits, were 51% off on average (2.25 eV, and at worst 101% too high, for Mo in MoSi₂) for 10 cases in TiC, ZrC, NbC, NiAl, MoSi₂, TiSi₂, CoSi₂ and TiN, and 9 were too high. That misses our mark for the values. The other functionals erred alike. The cell's size and the search's limits explain a part. The rest, which wasn't tested, is probably that real samples are off stoichiometry, and diffuse by clusters of defects or along boundaries. So diffusion in a real film may be many decades faster. The barrier wasn't checked apart from the other terms. In tests, a final mesh 1.6 times as dense moved 9 barriers by 0.01 eV on average (0.4% of their size, and 0.03 eV at most), and 21 vacancies' formation energies by 0.03 eV on average (1.4% of their size, and 0.13 eV at most). Cells of twice the size moved 14 barriers by 0.09 eV on average (3.0% of their size, and 0.39 eV at most), and 12 vacancies' formation energies by 0.07 eV on average (2.3% of their size, and 0.29 eV at most). VASP in our DFT code's place moved 7 barriers by 0.01 eV on average (0.3% of their size, and 0.02 eV at most), and 4 vacancies' formation energies by 0.01 eV on average (0.3% of their size, and 0.02 eV at most). The search can miss a lower path or form. Of 53 routes that a test searched again, twice as hard and with other potentials, 4 ended with a saddle or a resting form over 0.1 eV lower, and 2 with one that much higher, by up to 23% of the barrier. Binding energies are less sure in proportion. The denser mesh moved 7 of them by 0.03 eV on average (9% of their size, and 0.06 eV at most), and the larger cells moved 10 by 0.04 eV (10%, and 0.14 eV at most).", "host": {"name": "C49 TiSi₂", "structure": "ZrSi₂ type (C49)", "space_group": "Cmcm (63)", "r²SCAN lattice constants, Å": [3.527, 13.514, 3.565], "r²SCAN bulk modulus, GPa": 139, "supercell": "120 sites, at least 13.2 Å from their images", "formation energy, eV per atom": {"r²SCAN": -0.55, "PBEsol": -0.67, "RPBE": -0.52, "optB86b-vdW": -0.57}, "r²SCAN mean Bader charges, e": {"Ti": 1.25, "Si": -0.62}, "r²SCAN chemical potentials, in eV from the pure elements'": {"Ti-rich (where Si vacancies cost nothing)": {"Ti": -0.25, "Si": -0.71}, "Si-rich": {"Ti": -1.66, "Si": 0.0}}}, "values": {"migration barrier, eV": {"r²SCAN": 0.71, "PBEsol": 0.65, "RPBE": 0.63, "optB86b-vdW": 0.62}, "vacancy's formation energy, eV": {"against pure Si": {"r²SCAN": 0.71, "PBEsol": 1.14, "RPBE": 0.69, "optB86b-vdW": 0.88}, "Ti-rich (where Si vacancies cost nothing)": {"r²SCAN": 0.0, "PBEsol": 0.14, "RPBE": 0.0, "optB86b-vdW": 0.03}, "Si-rich": {"r²SCAN": 0.71, "PBEsol": 1.14, "RPBE": 0.69, "optB86b-vdW": 0.88}}, "activation energy with equilibrium vacancies, eV": {"Ti-rich (where Si vacancies cost nothing)": {"r²SCAN": 0.8, "PBEsol": 0.71, "RPBE": 0.65, "optB86b-vdW": 0.62}, "Si-rich": {"r²SCAN": 1.5, "PBEsol": 1.72, "RPBE": 1.34, "optB86b-vdW": 1.44}}, "binding energy of the lowest pair, eV": {"r²SCAN": -0.09, "PBEsol": 0.07, "RPBE": -0.02, "optB86b-vdW": 0.05}, "activation energy at a fixed concentration of vacancies, eV": {"r²SCAN": 0.8, "PBEsol": 0.58, "RPBE": 0.65, "optB86b-vdW": 0.57}, "the path's highest hop that moves the guest": {"in which": "the guest moves 1.39 Å", "its top over the lowest pair, eV": {"r²SCAN": 0.05, "PBEsol": 0.05, "RPBE": 0.04, "optB86b-vdW": 0.04}}, "directions": "That barrier is for travel along [1 0 0] or any equivalent. A vacancy that goes further than 4.8 Å from the guest wasn't tried, and might open more directions at that barrier.", "migration barrier within the (0 1 0) plane or any equivalent (an upper bound), eV": {"r²SCAN": 0.76, "PBEsol": 0.69, "RPBE": 0.67, "optB86b-vdW": 0.66}, "migration barrier in all three dimensions (an upper bound), eV": {"r²SCAN": 1.96, "PBEsol": 2.04, "RPBE": 1.87, "optB86b-vdW": 1.98}, "agreement": "r²SCAN, PBEsol, RPBE and optB86b-vdW put the migration barrier from 0.62 to 0.71 eV, a spread of 13% of r²SCAN's value."}, "rates": {"about": "Each is log₁₀ of a rate in s⁻¹, as ν exp(−E/kT) with that functional's energy. ν is 5 THz, the frequency in a sine-shaped well of the limiting hop's r²SCAN height, length and mass. That leaves out the entropy and the number of equivalent hops, which can add two or more decades, and an error of 0.1 eV is 0.75 decades at 400 °C.", "one pair's passages over the highest saddle": {"100 °C": {"r²SCAN": 3.1, "PBEsol": 3.9, "RPBE": 4.2, "optB86b-vdW": 4.3}, "400 °C": {"r²SCAN": 7.4, "PBEsol": 7.8, "RPBE": 8.0, "optB86b-vdW": 8.1}, "800 °C": {"r²SCAN": 9.4, "PBEsol": 9.6, "RPBE": 9.7, "optB86b-vdW": 9.8}}}, "the lowest form, in r²SCAN": {"form": "The guest is on a site of Si, 0.56 Å from its centre. Empty site: Si (1.9 Å from the guest).", "guest's nearest atoms' distances, Å": {"Si": [2.59, 2.6, 2.8, 2.82, 2.98, 3.03, 3.06, 3.32, 3.36], "Ti": [2.67, 2.67, 3.01, 3.01]}, "guest's Bader charge, e": 1.54, "guest's Bader volume, Å³": 5.8, "guest's moment, μB": 0.0, "relaxation volume, Å³": 0.1, "atoms around the guest (x y z from it, Å)": "Si -2.18 -0.01 1.40; Si 1.38 0.05 -2.20; Ti -0.48 -2.16 1.49; Ti 1.47 2.17 -0.49; Si 1.32 -2.45 -0.35; Si -0.32 2.46 1.35; Si -2.09 0.02 -2.11; Ti -0.39 -2.00 -2.22; Ti -2.20 2.03 -0.38; Si 3.02 0.03 -0.31; Si -0.31 -0.02 3.04; Si -2.13 -2.51 -0.40; Si -0.39 2.54 -2.17"}, "the highest saddle, in r²SCAN": {"on a hop in which": "an atom of Si moves 2.22 Å", "that atom's nearest atoms' distances, Å": {"Ti": [2.47, 2.48], "Si": [2.58, 2.69, 2.72, 2.82, 2.88], "Mg": [2.72]}, "guest's nearest atoms' distances, Å": {"Si": [2.55, 2.59, 2.69, 2.72, 2.91, 2.92, 3.13, 3.2, 3.27], "Ti": [2.72, 2.74, 2.81, 2.87]}, "guest's Bader charge, e": 1.54, "guest's Bader volume, Å³": 5.4, "guest's moment, μB": 0.0, "relaxation volume, Å³": 1.1, "atoms around the guest (x y z from it, Å)": "Si 1.64 0.07 -1.94; Si -1.87 0.04 1.79; Si -1.91 0.06 -1.89; Si 0.90 -0.06 2.56; Ti -0.20 -2.10 1.71; Ti 1.69 2.15 -0.18; Ti -0.16 -1.99 -1.98; Ti -1.97 2.08 -0.12; Si 1.56 -2.46 -0.12; Si -0.11 2.40 1.66; Si -1.89 -2.49 -0.13; Si -0.16 2.58 -1.89; Si 3.27 0.05 -0.06"}, "path": {"about": "Energies here are r²SCAN's with the quicker settings, over form A, which is the lowest with the final ones. These hops can be repeated without end, and each round advances the guest by 1.76 Å along [1 0 0] on average.", "forms": {"A": {"energy, eV": 0.0, "form": "The guest is on a site of Si, 0.56 Å from its centre. Empty site: Si (1.9 Å from the guest)."}, "B": {"energy, eV": 0.3, "form": "The guest is on a site of Si, 0.02 Å from its centre. Empty site: Si (3.6 Å from the guest)."}}, "hops": [{"from": "A", "to": "B", "in which": "an atom of Si moves 2.22 Å", "top, eV": 0.71}, {"from": "B", "to": "A", "in which": "an atom of Si moves 2.22 Å", "top, eV": 0.71}, {"from": "A", "to": "A", "in which": "the guest moves 1.39 Å", "top, eV": 0.05}]}, "run_times": ["r²SCAN relaxation of the perfect supercell, in our DFT code (120 atoms): 64 s on 16 vCPUs (AMD EPYC).", "r²SCAN single points at the full cutoff, on the fine mesh with a search for lower electronic states, and on the coarse mesh, in our DFT code, 10 runs (119 to 120 atoms): 25 to 32 s each on one H100.", "single points in PBEsol, RPBE, optB86b-vdW, in our DFT code, 4 runs (119 to 120 atoms): 9 to 41 s each on one H100.", "relaxations of a reference crystal or molecule in each functional, in our DFT code, 8 runs (2 to 8 atoms): 5 to 69 s each on 8 vCPUs (AMD EPYC).", "a search for forms and paths with the learned potential PET-OMat-S 1.0, which only proposes structures (119 atoms): 370 s on 8 vCPUs (Intel Xeon).", "a stretch of the search for the lowest path, which is many r²SCAN relaxations and elastic bands, in our DFT code (119 atoms): 112 s on one H100.", "a search for single sites' forms with the learned potential PET-OMat-S 1.0, which only proposes structures, 2 runs (119 to 120 atoms): 109 to 196 s each on 4 vCPUs (AMD EPYC, Intel Xeon).", "r²SCAN relaxations of one site, in our DFT code, 2 runs (119 to 120 atoms): 143 to 323 s each on 8 vCPUs (AMD EPYC, Intel Xeon 6975P-C)."]}